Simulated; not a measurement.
{"formula": "Na2CeInS4", "space_group": "P2/m", "property": "magnetic ground state among collinear orders", "method": {"name": "r²SCAN", "program": "dft", "known_error": "On compounds of Ce, Yb and the actinides in our tests, it told rightly whether a magnet has a net moment or is an antiferromagnet in 29 of 41, and gave moments to 30 of 43 that have no magnetic order. Its competing phases and elements may have used any of our builds. Put on one zero, their energies agreed within 0.13 meV per atom in nine of ten, but about one magnetic run in fifty ended in another state."}, "notes": ["The moments are spins alone, and a site's is that within a sphere whose radius is about 0.4 of its atom's shortest bond.", "The polarisation is averaged over about 0.1 eV.", "r²SCAN leaves the 4f electron of trivalent Ce at the Fermi level, which can make an insulator a metal. A partly filled 4f shell has several states in r²SCAN, and a calculation can end in one that is up to 0.1 eV per atom above the lowest.", "r²SCAN can give a metal moments that are too large, or that the real one lacks, and can choose the wrong order.", "The moment on Ce is the spin alone, without the orbital moment, which opposes the spin and is usually larger."], "caution": "Some of these results are doubtful; see the notes after them.", "values": {"magnetic_order": "ferromagnetic", "kind_of_order_is_decided_in_this_method": false, "net_moment_μB_per_formula_unit": 0.98, "magnetisation_T": 0.062, "site_moments_μB": {"Ce": 0.96}, "list_of_orders": [{"order": "parallel spins", "energy_meV_per_magnetic_atom": 0}, {"order": "spins opposed in all of the Ce–Ce pairs at 3.99 Å, none at 6.88 Å and all at 7.08 Å", "energy_meV_per_magnetic_atom": 0.9}, {"order": "spins opposed in all of the Ce–Ce pairs at 3.99 Å, none at 6.88 Å and none at 7.08 Å", "energy_meV_per_magnetic_atom": 0.9}, {"order": "spins opposed in all of the Ce–Ce pairs at 3.99 Å, all at 6.88 Å and none at 7.08 Å", "energy_meV_per_magnetic_atom": 0.9}]}, "structure": {"cell": {"a": 6.883, "b": 3.992, "c": 7.085, "beta": 109.22}, "sites": [["Na", "1a", 0, 0, 0], ["Na", "1e", 0.5, 0.5, 0], ["Ce", "1f", 0, 0.5, 0.5], ["In", "1g", 0.5, 0, 0.5], ["S", "2m", 0.2574, 0, 0.7354], ["S", "2n", 0.2756, 0.5, 0.2752]], "relaxed_in": "r²SCAN", "starting_structure": "a calculated one from the Alexandria database"}, "ground_state": {"method": "r²SCAN", "program": "dft", "energy_above_hull_meV_per_atom": 46}, "notes_on_the_results": {"notes": ["By their coarse meshes of k-points, the list's energies can be several meV off.", "The magnetic order is undecided, since the lowest states are too close to rank with confidence. One of them has opposed spins and no net moment, and the values are for another.", "This is the lowest state found from ten collinear starts. The list's distances and energies, per Ce, are from rougher runs with fewer k-points, on the structure relaxed from parallel spins. With the full k-points, and relaxed only where that promised a gain, the best other state lies 1.2 meV per Ce higher. The list leaves out further states, from +0.9 up.", "It isn't a half-metal: the minority spin has a gap of 1.82 eV, but the Fermi level lies 0.26 eV above it."]}}